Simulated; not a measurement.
{"formula": "BiScCr2O6", "space_group": "R3", "property": "electronic permittivity and Born charges", "method": {"name": "HSE06 perturbation theory, with the ions held, on the structure from r²SCAN+U (U = 1 eV on Cr), in its magnetic order", "program": "dft", "known_error": "In our tests of HSE06 on 15 magnetic insulators, beside four in which it gave no value or didn't finish, the electronic permittivity was typically 6% from the measured one, and no crystal's mean error was much over 10%, except in two compounds of Eu, whose values were 20 and 51% too high."}, "notes": ["The indices and the reflectance, at normal incidence, hold well below the gap and above the vibrations, and the polarisability is by Clausius and Mossotti's relation. A single permittivity is a mean over directions, and the single index and the reflectance follow from the mean electronic permittivity. The principal indices are listed lowest first, and the birefringence is their spread.", "Tensors have x along a and y in the plane of a and b, and a Born tensor is that of the atom at its site's listed position, with a row for each direction of the field. An element's sites are numbered in the structure's order.", "The structure's stability wasn't tested in HSE06.", "The values leave out spin–orbit coupling.", "The remaining notes are on the crystal's structure and ground state.", "In our tests on oxides, the gap in r²SCAN with a U missed measured ones by 0.5 eV on average, and was about as often too wide as too narrow.", "With spin–orbit coupling a gap in r²SCAN+U is usually too narrow, so it needn't be nearer the real one than the gap without.", "r²SCAN+U can choose the wrong magnetic order, or give one to a crystal that really has none."], "structure": {"cell": {"a": 5.352, "c": 13.627}, "sites": [["Bi", "3a", 0, 0, 0], ["Sc", "3a", 0, 0, 0.4844], ["Cr", "3a", 0, 0, 0.2731], ["Cr", "3a", 0, 0, 0.7761], ["O", "9b", 0.0139, 0.6294, 0.5331], ["O", "9b", 0.0201, 0.4318, 0.0361]], "relaxed_in": "r²SCAN+U (U = 1 eV on Cr)", "starting_structure": "a calculated one from the Alexandria database"}, "values": {"electronic_permittivity": 5.43, "refractive_index": 2.33, "principal_refractive_indices": [2.307, 2.342, 2.342], "birefringence": 0.035, "reflectance_below_the_gap": 0.16, "electronic_polarisability_Å3_per_formula_unit": 16.0, "electronic_permittivity_tensor": [[5.49, 0, 0], [0, 5.49, 0], [0, 0, 5.32]], "born_charges_e": [{"site": "Bi", "mean": 4.88, "tensor": [[5.21, 0.13, 0], [-0.13, 5.21, 0], [0, 0, 4.24]]}, {"site": "Sc", "mean": 3.87, "tensor": [[3.97, -0.37, 0], [0.37, 3.97, 0], [0, 0, 3.69]]}, {"site": "Cr1", "mean": 3.4, "tensor": [[3.43, 0.12, 0], [-0.12, 3.43, 0], [0, 0, 3.34]]}, {"site": "Cr2", "mean": 3.4, "tensor": [[3.37, -0.02, 0], [0.02, 3.37, 0], [0, 0, 3.44]]}, {"site": "O1", "mean": -2.57, "tensor": [[-2.89, -0.23, -0.09], [-0.17, -2.15, 0.61], [-0.06, 0.69, -2.66]]}, {"site": "O2", "mean": -2.62, "tensor": [[-2.64, 0.02, 0.8], [-0.14, -2.97, -0.03], [0.89, -0.15, -2.24]]}]}, "ground_state": {"method": "r²SCAN+U", "program": "dft", "energy_above_hull_meV_per_atom": 71, "magnetic_order": "antiferromagnetic"}, "run_times": {"this_property": ["HSE06 single point (20 atoms, 25 k-points, spin-polarised): 34 s on 16 vCPUs (Intel Xeon).", "HSE06 DFPT permittivity and Born charges with their ground state (20 atoms, 25 k-points, further k-points of its own for the field's response, spin-polarised): 4.5 min on 32 vCPUs (Intel Xeon).", "Together these used 2.5 vCPU-hours."]}}